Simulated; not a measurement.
{"formula": "ZnS2", "space_group": "Pa-3", "property": "the band gap as a Kohn–Sham gap plus an explicit derivative discontinuity", "method": {"name": "the GLLB-SC potential, starting from the crystal as relaxed in r²SCAN", "program": "GPAW 26.7.0", "run_in": "GLLB-SC", "in_general": "Kuisma and colleagues' potential (2010) models exact exchange, and jumps when an electron is added. It runs self-consistently on the ground state's structure, in any antiferromagnetic order, without spin–orbit coupling. Against measured gaps (Tran and Blaha's list, 2017), at measured cells, ours err by 0.35 eV without bias for 29 common s–p semiconductors. They average 0.8 eV too high for 19 wide-gap insulators, and 0.9 too low for four copper(I) compounds. GPAW gives the levels and the discontinuity, and our own scripts find the band edges. Any check in JDFTx uses pseudopotentials from an atomic solver of our own, since it can't read GPAW's files."}, "values": {"band_gap_in_GLLB-SC_in_eV": 2.47, "excess_of_the_least_direct_gap_over_the_band_gap_in_GLLB-SC_in_eV": 0.38}, "structure": {"cell": {"a": 5.949}, "sites": [["Zn", "4a", 0, 0, 0], ["S", "8c", 0.3994, 0.3994, 0.3994]], "relaxed_in": "r²SCAN", "starting_structure": "a calculated one from the Materials Project"}, "notes_on_the_results": {"notes": ["Band gap in GLLB-SC, by GPAW, on the structure that r²SCAN gave: 2.47 eV, indirect, from Γ to a point near k = (0.23, 0.23, 0.23). The least direct gap is 2.85 eV, at Γ. Here k is in the reciprocal axes of the conventional cell.", "The Kohn–Sham levels lie 1.78 eV apart, and the derivative discontinuity raises the empty ones by 0.69 eV.", "Band gap in r²SCAN itself, by our DFT code in the ground state: 1.81 eV, indirect, from Γ to a point near k = (0.23, 0.23, 0.23)."]}, "run_times": {"this_calculation": ["GPAW, GLLB-SC ground state and band-edge search (12 atoms, 54 k-points): 1.8 min on 16 vCPUs (Intel Xeon)."]}}